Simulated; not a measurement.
{"series": "Al(CH3)F2*, on the clean faces of conductors", "what_changes": "the face", "about": "These values are gathered from the members' own records, and the series may have further members that aren't given here. A pair of members is compared in the methods that have both. The methods disagree on it if two put it in opposite orders, each by more than any stated margin, and it's otherwise too close to tell if one is within that margin. Signs are counted likewise. A percentage is null where the mean size is within the margin. Agreement between methods doesn't show that they're right.", "quantities": [{"quantity": "the energy of Al(CH3)F2(g) → Al(CH3)F2*, in eV", "methods_and_checks": ["Plane-wave PAW DFT. rev-vdW-DF2 made the structures and vibrations, from starts that learned potentials proposed, and r²SCAN+rVV10, optB88-vdW and RPBE are single points on those structures. optB88-vdW is close kin to rev-vdW-DF2, so their agreement shows little, and RPBE has no dispersion, so it binds large fragments too weakly. A star marks what is adsorbed. Each fragment is alone in its cell on a clean face, where a film that grows is crowded and rough. Energies are electronic, with no zero-point energy unless they say so. Against 9 binding energies of H, O and small molecules on Ru, Rh and Ir, derived from measurements, the mean absolute error was 0.33 eV (29% of the mean size) in rev-vdW-DF2, 0.49 (43%) in r²SCAN+rVV10, 0.33 (29%) in optB88-vdW and 0.29 (25%) in RPBE. In rev-vdW-DF2, all of them were too strong. RPBE's error is mostly that of NH₃ and two alkanes, which it binds too weakly or not at all. In rev-vdW-DF2, 7 differences between them of over 0.2 eV (0.61 on average) were 25% off, and 100% had the right sign. So rev-vdW-DF2 missed our pass mark (0.2 eV and 25%, with differences under 50% off and 85% right in sign). Trends between faces are barely tested. No measured case had a halogen, a precursor or a large ligand, or was on Mo or a compound. In all 26 whole reactions that were checked against tabulated enthalpies (of metal halides, carbonyls and RuO₄), all four methods put the way from the gaseous precursor to the film too far uphill, by a mean 1.6 to 1.9 eV a molecule (47% to 57% of the mean size). Their spread doesn't show this error, and how it's shared among the steps is unknown."], "members": [{"member": "Al₃Ta(110)", "rev-vdW-DF2": -2.08, "r²SCAN+rVV10": -2.37, "optB88-vdW": -2.1, "RPBE": -1.42}, {"member": "Al₃Ti(110)", "rev-vdW-DF2": -1.85, "r²SCAN+rVV10": -2.11, "optB88-vdW": -1.87, "RPBE": -1.2}, {"member": "CoAl(110)", "note": "In DFT 1 of its 4 starts didn't stay whole, and the lowest of those became AlF2* + CH3*, so this minimum may be a high and short-lived one, whose energy is no guide to how strongly the face binds it.", "rev-vdW-DF2": -1.67, "r²SCAN+rVV10": -1.86, "optB88-vdW": -1.74, "RPBE": -0.95}, {"member": "D0₂₃-ZrAl₃(110)", "rev-vdW-DF2": -1.99, "r²SCAN+rVV10": -2.26, "optB88-vdW": -2.01, "RPBE": -1.36}, {"member": "IrAl(110)", "rev-vdW-DF2": -2.03, "r²SCAN+rVV10": -2.31, "optB88-vdW": -2.13, "RPBE": -1.3}, {"member": "Mo(110)", "note": "In DFT 3 of its 5 starts didn't stay whole, and the lowest of those became AlF2* + CH3*, so this minimum may be a high and short-lived one, whose energy is no guide to how strongly the face binds it.", "rev-vdW-DF2": -1.8, "r²SCAN+rVV10": -2.15, "optB88-vdW": -1.85, "RPBE": -1.07}, {"member": "Mo(111)", "rev-vdW-DF2": -3.02, "r²SCAN+rVV10": -3.6, "optB88-vdW": -2.94, "RPBE": -2.14}, {"member": "Mo(321)", "rev-vdW-DF2": -2.4, "r²SCAN+rVV10": -2.83, "optB88-vdW": -2.41, "RPBE": -1.57}, {"member": "NiAl(100)", "rev-vdW-DF2": -2.52, "r²SCAN+rVV10": -2.89, "optB88-vdW": -2.59, "RPBE": -1.84}, {"member": "NiAl(110)", "rev-vdW-DF2": -1.74, "r²SCAN+rVV10": -2.04, "optB88-vdW": -1.8, "RPBE": -0.99}, {"member": "Ni₂Al₃(10-11)", "rev-vdW-DF2": -2.33, "r²SCAN+rVV10": -2.58, "optB88-vdW": -2.43, "RPBE": -1.76}, {"member": "Pt(111)", "note": "It is 0.76 eV higher in rev-vdW-DF2 in the lowest pose found with no bond past the usual limit.", "rev-vdW-DF2": -1.76, "r²SCAN+rVV10": -2.2, "optB88-vdW": -1.78, "RPBE": -0.85}, {"member": "Rh(100)", "note": "In DFT 2 of its 5 starts didn't stay whole, and the lowest of those became AlF2* + CH3*, so this minimum may be a high and short-lived one, whose energy is no guide to how strongly the face binds it.", "rev-vdW-DF2": -1.23, "r²SCAN+rVV10": -1.62, "optB88-vdW": -1.31, "RPBE": -0.47}, {"member": "Rh(111)", "note": "In DFT 4 of its 5 starts didn't stay whole, and the lowest of those became AlF2* + CH3*, so this minimum may be a high and short-lived one, whose energy is no guide to how strongly the face binds it.", "rev-vdW-DF2": -1.18, "r²SCAN+rVV10": -1.61, "optB88-vdW": -1.25, "RPBE": -0.37}, {"member": "Rh(211)", "note": "In DFT 2 of its 5 starts didn't stay whole, and the lowest of those became AlF2* + CH3*, so this minimum may be a high and short-lived one, whose energy is no guide to how strongly the face binds it.", "rev-vdW-DF2": -1.86, "r²SCAN+rVV10": -2.3, "optB88-vdW": -1.86, "RPBE": -1.04}, {"member": "Ru(0001)", "note": "In DFT 3 of its 5 starts didn't stay whole, and the lowest of those became AlF2* + CH3*, so this minimum may be a high and short-lived one, whose energy is no guide to how strongly the face binds it.", "rev-vdW-DF2": -1.41, "r²SCAN+rVV10": -1.83, "optB88-vdW": -1.45, "RPBE": -0.59}, {"member": "RuAl(100)", "rev-vdW-DF2": -2.42, "r²SCAN+rVV10": -2.73, "optB88-vdW": -2.49, "RPBE": -1.75}, {"member": "RuAl(110)", "rev-vdW-DF2": -1.7, "r²SCAN+rVV10": -2.01, "optB88-vdW": -1.67, "RPBE": -0.81}, {"member": "W(110)", "note": "In DFT 1 of its 5 starts didn't stay whole, and the lowest of those became AlF2* + CH3*, so this minimum may be a high and short-lived one, whose energy is no guide to how strongly the face binds it.", "rev-vdW-DF2": -1.86, "r²SCAN+rVV10": -2.25, "optB88-vdW": -1.89, "RPBE": -1.11}, {"member": "γ-TiAl(110)", "rev-vdW-DF2": -1.89, "r²SCAN+rVV10": -2.18, "optB88-vdW": -1.92, "RPBE": -1.28}], "agreement": {"margin": 0.05, "all methods but RPBE": {"on_each_member's_sign": {"agree": 20, "disagree": 0}, "on_each_pair's_order": {"agree": 162, "disagree": 4, "too_close_to_tell": 24}}, "all methods": {"on_each_member's_sign": {"agree": 20, "disagree": 0}, "on_each_pair's_order": {"agree": 157, "disagree": 11, "too_close_to_tell": 22}}, "r²SCAN+rVV10 against rev-vdW-DF2": {"on_each_member's_sign": {"agree": 20, "disagree": 0}, "on_each_pair's_order": {"agree": 167, "disagree": 1, "too_close_to_tell": 22}, "mean_difference": -0.35, "mean_absolute_difference_as_percent_of_the_mean_size": 18.0, "mean_absolute_difference_in_changes_between_members_as_percent_of_their_mean_size": 20.8}, "optB88-vdW against rev-vdW-DF2": {"on_each_member's_sign": {"agree": 20, "disagree": 0}, "on_each_pair's_order": {"agree": 170, "disagree": 0, "too_close_to_tell": 20}, "mean_difference": -0.0375, "mean_absolute_difference_as_percent_of_the_mean_size": 2.5, "mean_absolute_difference_in_changes_between_members_as_percent_of_their_mean_size": 9.8}, "RPBE against rev-vdW-DF2": {"on_each_member's_sign": {"agree": 20, "disagree": 0}, "on_each_pair's_order": {"agree": 166, "disagree": 2, "too_close_to_tell": 22}, "mean_difference": 0.743, "mean_absolute_difference_as_percent_of_the_mean_size": 38.4, "mean_absolute_difference_in_changes_between_members_as_percent_of_their_mean_size": 22.9}}}]}